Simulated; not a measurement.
{"formula": "Ba3La3YSe8", "space_group": "R-3m", "property": "electric field gradients and quadrupole couplings", "method": {"name": "r²SCAN+rVV10", "program": "dft", "known_error": "In our tests on 74 crystals, 83 quadrupole couplings of various elements lay typically 10% from the measured ones, and within 25% four times in five, though small ones can be far off."}, "notes": ["The gradients are for atoms at rest. Vzz is the tensor's principal value of largest size. A coupling is the size of eQVzz/h, for the isotope's tabulated quadrupole moment Q (Stone, IAEA, INDC(NDS)-0833, 2021). A site's number counts its element's sites in the structure's order."], "caution": "Some of these results are doubtful; see the notes after them.", "values": {"sites": {"Ba": {"Vzz_1e21_V_per_m2": -5.67, "asymmetry": 0.1, "isotope": "137Ba", "quadrupole_coupling_size_MHz": 32.4, "highest_NQR_line_MHz": 16.2}, "La": {"Vzz_1e21_V_per_m2": -2.8, "asymmetry": 0.81, "Vzz_axis": "at right angles to c", "isotope": "139La", "quadrupole_coupling_size_MHz": 14.0, "highest_NQR_line_MHz": 2.78}, "Y": {"Vzz_1e21_V_per_m2": 0.52, "asymmetry": 0.0}, "Se1": {"Vzz_1e21_V_per_m2": 0.7, "asymmetry": 0.0}, "Se2": {"Vzz_1e21_V_per_m2": 1.43, "asymmetry": 0.41}}}, "structure": {"cell": {"a": 8.695, "c": 22.524}, "sites": [["Ba", "9d", 0.5, 0, 0.5], ["La", "9e", 0.5, 0, 0], ["Y", "3a", 0, 0, 0], ["Se", "6c", 0, 0, 0.257], ["Se", "18h", 0.1604, 0.8396, 0.0724]], "relaxed_in": "r²SCAN+rVV10", "starting_structure": "a calculated one from the Alexandria database"}, "ground_state": {"method": "r²SCAN+rVV10", "program": "dft", "energy_above_hull_meV_per_atom": 48, "magnetic_order": "none"}, "notes_on_the_results": {"notes": ["At Ba, Y, Se1 and Se2, a coarser mesh of k-points may change the gradient by up to a quarter, or by 0.04 × 10²¹ V/m² where it is small.", "Where the asymmetry is near 1, Vzz's sign and axis say little.", "The remaining notes are on the crystal's structure and ground state.", "The ground state's Fermi level lies about 0.8 eV above a gap of about 1.9 eV, with 2 electrons between them for every 15 atoms."]}, "run_times": {"this_property": ["r²SCAN+rVV10 single point with electric field gradients, 2 runs (15 atoms): 13 s (6×6×6 k-mesh) and 27 s (432 k-points) on 16 vCPUs (AMD EPYC)."]}}